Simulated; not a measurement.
{"material": "amorphous SiO₂/largely crystalline HfO₂ with an oxide layer of Dy, at 10.9×10¹⁴ cations/cm²", "family": "thinner and thicker dipole layers between amorphous silica and largely crystalline hafnia", "design": {"dopant": "Dy", "codopant": null, "share": 50, "cations": 12}, "added_cations_1e14_per_cm2": {"Dy": 10.88}, "method": "Learned potentials made this structure. NEP89 quenched the two films, and PET-MAD relaxed them, and then, with every mass set to 25 u, melted the middle of the stack at 5000 K, held it at 3200 K for 4.5 ps, cooled it to 1400 K in 9 ps and then to 100 K, and relaxed it. r²SCAN in our DFT code at 500 eV (PAW, Γ point, dipole correction) then relaxed it for up to 12 steps, towards 0.12 eV/Å. Atoms tagged 0 stayed where the potentials put them, and those tagged 2 moved as one body. The undoped stacks' and crystalline oxides' values were calculated beforehand in our DFT code, with the same PAW files. A threshold shift is the vacuum step of a blank, which is the same stack with a layer of HfO₂, less this stack's. The learned potential is poor for open 4f shells, so it melted Y in place of Dy, and only the DFT relaxation tells the two apart. There Dy is trivalent, with its 4f electrons held in the core, so their levels are left out of the gap. The blank's layer has as many cations as this one. What HSE06 adds to the blank is taken from a blank with eight. No cell was tested for whether bonds still join the silica to the hafnia.", "check_against_measurements": "At this dose the method failed its check. With La, Al and Y, mean shifts from the blank were 0.37 V off, where predicting no shift gives 0.29, though the three came out in the measured order. From the stack with no layer, which wasn't the check's zero, they were 0.20 V off. The measured values were interpolated or scaled from other doses, and the other elements and quantities are unchecked at this one. Measured with Dy alone, in other stacks: about −0.25 V from a 1 nm cap, of which an unknown share reached the interface (Van Elshocht et al., Journal of Vacuum Science and Technology B 27, 209, 2009).", "limits": "There is no silicon channel, gate metal or fixed charge, and the layer was put at the interface by hand. The potentials have no explicit long-range electrostatics. PET-MAD's energies favour large dipoles more than r²SCAN's do, so it probably exaggerates differences between layers. The slab's free faces can set its gap. The melt's height is fixed by an assumed volume for each oxide, which the added thickness mostly repeats.", "note": "This is one small glass. Its step scatters from glass to glass by 0.6 to 1.2 V, depending on the layer, so only the mean of many is a prediction. A state's shares are as our DFT code divides it among the atoms, and another division would give other shares.", "caution": "Some of these results are doubtful; see the notes after them.", "zero_of_the_shifts": "The blank only adds HfO₂ to HfO₂, which should shift nothing, yet its vacuum step lies 0.41 ± 0.05 V from that of the stack with no layer, for an unknown cause. So the zero of these shifts is unsure by about that much, and those from the blank were mostly more negative than the measured ones.", "threshold_shift_of_all_cells_V": {"mean": -0.648, "standard_error": 0.07, "cells": 127, "mean_from_the_stack_with_no_layer": -0.243}, "r2SCAN": {"vacuum_step_hafnia_less_silica_eV": -1.001, "slab_gap_eV": 3.988, "highest_filled_state_shares": {"O": 0.96, "Si": 0.01, "Hf": 0.0, "Dy": 0.03}, "lowest_empty_state_shares": {"O": 0.56, "Si": 0.01, "Hf": 0.21, "Dy": 0.21}, "threshold_shift_V": -0.754, "largest_force_left_eV_per_angstrom": 0.113, "dopants": {"Dy": {"effective_coordination_number": 4.9, "oxygen_bond_angstrom": 2.236, "share_of_its_oxygens_on_Si": 0.35, "share_of_its_oxygens_on_Hf": 0.39}}, "Si_O_Si_bridges": 43, "oxygens_on_one_Si": 10, "O_O_bonds": 0}, "structure_from_the_learned_potentials": {"cell_angstrom": [10.5, 10.5, 31.0], "elements": "O Si O Si O O O O O O Si O Si O O O O Si O Si O O O Si O O Si O O O O Si Si Si O O Si O Si O O O O O O O Si Si Si O Si O Si Si O Si O O O O Si O Si Si O O O O O O Si O O Hf O O Hf Hf Hf Hf O Hf O O Hf O Hf Hf Hf Hf O Hf O O O Hf O O Hf Hf O O O O O O O O O O O Hf Hf O O O O O Hf O Hf Hf O Hf Hf O O O Hf O O O O O O O Hf O O O O O O O O O O O Dy O O Dy O Dy O O Dy Dy Dy O Dy Dy O O O O O O Dy O Dy Dy O Dy", "tags": "011100111010010010100100011001100000111000110001110100000111101111111011211212222112122221111221122112222122121211212221211211122221121111121211111111111111111111111111111111", "positions_angstrom": [[3.092, 1.121, 7.838], [0.107, 8.894, 11.865], [5.276, 5.621, 10.124], [5.866, 8.952, 11.126], [2.183, 6.984, 6.046], [3.866, 6.94, 8.087], [1.668, 2.21, 9.879], [9.203, 4.991, 12.913], [3.184, 1.061, 11.641], [9.058, 6.115, 8.756], [2.878, 10.065, 11.055], [5.565, 9.463, 7.679], [1.804, 0.98, 8.803], [10.351, 7.972, 10.532], [3.583, 2.873, 6.024], [0.832, 9.074, 6.685], [9.014, 3.291, 10.907], [8.568, 6.41, 7.245], [2.08, 10.131, 9.641], [7.041, 9.083, 8.241], [3.903, 4.361, 8.32], [1.065, 7.365, 15.835], [1.005, 6.893, 8.358], [4.42, 4.039, 6.806], [9.868, 6.897, 6.356], [5.727, 7.628, 12.011], [8.065, 0.398, 11.76], [9.535, 0.22, 5.677], [8.294, 2.97, 8.306], [1.094, 2.337, 12.531], [4.325, 9.396, 10.818], [8.001, 0.454, 6.21], [0.483, 0.132, 6.412], [3.167, 1.306, 6.232], [6.786, 10.088, 5.472], [8.024, 4.979, 6.622], [2.695, 5.382, 11.885], [7.731, 5.537, 10.895], [6.312, 4.707, 10.991], [7.524, 7.674, 7.487], [7.779, 2.079, 6.031], [0.487, 0.898, 7.858], [6.807, 8.778, 9.801], [2.161, 3.258, 14.916], [7.997, 10.326, 7.739], [5.934, 3.531, 7.013], [3.774, 6.914, 6.442], [7.932, 2.657, 9.855], [2.24, 2.378, 11.404], [3.743, 8.421, 13.686], [7.532, 3.424, 6.955], [3.963, 5.877, 12.831], [3.947, 5.738, 9.194], [5.308, 9.598, 6.082], [4.627, 8.132, 5.731], [0.841, 7.464, 6.834], [4.285, 0.281, 5.665], [7.928, 1.104, 10.303], [6.733, 10.006, 11.996], [1.7, 9.376, 11.98], [1.053, 2.339, 14.17], [4.343, 5.45, 5.978], [10.403, 6.655, 9.548], [4.783, 7.267, 13.295], [6.488, 3.33, 10.104], [10.499, 5.419, 10.591], [6.125, 4.197, 12.518], [2.781, 5.966, 10.341], [9.504, 10.105, 11.792], [1.712, 0.873, 5.6], [9.153, 4.867, 11.306], [8.074, 1.332, 13.081], [3.816, 3.021, 23.522], [6.608, 8.161, 20.105], [3.087, 4.73, 21.49], [9.017, 8.267, 25.476], [1.352, 8.294, 20.215], [10.313, 3.016, 25.104], [2.402, 8.269, 24.004], [5.065, 3.017, 25.106], [6.537, 10.017, 23.714], [6.575, 1.248, 20.218], [2.625, 9.959, 19.884], [9.066, 6.516, 23.518], [9.211, 10.0, 21.37], [9.016, 1.269, 25.476], [10.313, 6.516, 25.104], [10.315, 10.016, 25.105], [7.65, 1.267, 24.001], [1.114, 4.896, 19.844], [2.658, 8.278, 21.901], [3.918, 2.836, 21.235], [2.626, 1.241, 21.854], [9.065, 10.015, 23.519], [3.768, 8.27, 25.48], [7.192, 4.78, 19.872], [0.689, 1.726, 18.207], [3.767, 4.773, 25.48], [2.401, 4.77, 24.005], [3.985, 6.625, 21.33], [7.904, 10.032, 19.821], [0.958, 4.767, 25.526], [3.767, 1.27, 25.479], [9.017, 4.768, 25.477], [1.288, 6.519, 23.715], [0.832, 6.32, 21.155], [9.067, 3.017, 23.518], [6.21, 8.266, 25.524], [10.36, 1.15, 21.471], [6.539, 3.016, 23.716], [5.751, 6.151, 20.378], [5.065, 10.016, 25.105], [1.386, 1.165, 20.034], [7.862, 8.239, 21.846], [6.209, 1.266, 25.527], [8.719, 6.544, 15.819], [1.288, 3.017, 23.717], [1.288, 10.019, 23.716], [7.652, 4.767, 24.001], [5.122, 1.192, 21.631], [2.4, 1.268, 24.005], [9.313, 6.579, 21.407], [10.354, 8.387, 21.619], [7.65, 8.267, 24.001], [3.992, 9.967, 21.421], [6.96, 4.748, 17.96], [6.369, 1.03, 18.199], [3.816, 10.018, 23.521], [5.064, 6.516, 25.104], [6.537, 6.516, 23.714], [3.817, 6.52, 23.52], [9.533, 9.781, 16.605], [5.341, 9.918, 19.848], [0.959, 8.267, 25.528], [7.882, 1.28, 21.881], [0.064, 9.945, 19.628], [9.36, 2.949, 21.353], [8.226, 2.56, 19.68], [8.033, 4.753, 21.888], [0.959, 1.266, 25.528], [0.849, 3.164, 20.753], [6.209, 4.766, 25.526], [5.178, 8.265, 21.623], [0.709, 7.178, 18.67], [1.851, 4.734, 18.009], [1.134, 0.734, 14.666], [9.574, 4.779, 20.056], [3.273, 8.967, 16.678], [10.414, 6.301, 14.22], [6.233, 8.078, 17.989], [5.748, 3.286, 20.305], [4.437, 4.315, 14.632], [8.214, 1.717, 16.243], [9.338, 0.57, 14.821], [3.034, 3.767, 11.673], [10.423, 8.306, 13.367], [6.446, 2.838, 17.004], [7.909, 3.443, 13.758], [9.117, 0.807, 18.09], [4.426, 2.55, 16.318], [2.47, 2.838, 17.205], [9.723, 7.749, 17.238], [1.46, 5.726, 12.812], [8.185, 6.852, 19.701], [6.553, 4.146, 15.247], [3.086, 7.058, 19.614], [4.196, 5.557, 16.362], [5.714, 6.763, 14.477], [2.088, 9.115, 14.799], [3.107, 2.334, 19.46], [2.696, 6.784, 17.333], [4.978, 9.82, 17.715], [10.024, 2.735, 14.546], [6.532, 6.281, 16.368]]}, "structure_after_r2SCAN": {"cell_angstrom": [10.5, 10.5, 31.0], "elements": "O Si O Si O O O O O O Si O Si O O O O Si O Si O O O Si O O Si O O O O Si Si Si O O Si O Si O O O O O O O Si Si Si O Si O Si Si O Si O O O O Si O Si Si O O O O O O Si O O Hf O O Hf Hf Hf Hf O Hf O O Hf O Hf Hf Hf Hf O Hf O O O Hf O O Hf Hf O O O O O O O O O O O Hf Hf O O O O O Hf O Hf Hf O Hf Hf O O O Hf O O O O O O O Hf O O O O O O O O O O O Dy O O Dy O Dy O O Dy Dy Dy O Dy Dy O O O O O O Dy O Dy Dy O Dy", "tags": "011100111010010010100100011001100000111000110001110100000111101111111011211212222112122221111221122112222122121211212221211211122221121111121211111111111111111111111111111111", "positions_angstrom": [[3.092, 1.121, 7.838], [0.142, 8.832, 11.827], [5.31, 5.573, 10.074], [5.843, 8.84, 11.088], [2.183, 6.984, 6.046], [3.866, 6.94, 8.087], [1.72, 2.233, 9.844], [9.292, 4.851, 12.81], [3.261, 1.014, 11.552], [9.058, 6.115, 8.756], [2.895, 10.012, 11.006], [5.565, 9.463, 7.679], [1.804, 0.98, 8.803], [10.384, 7.805, 10.593], [3.583, 2.873, 6.024], [0.832, 9.074, 6.685], [8.969, 3.136, 10.9], [8.568, 6.41, 7.245], [2.065, 10.115, 9.611], [7.041, 9.083, 8.241], [3.903, 4.361, 8.32], [1.145, 7.023, 15.715], [1.005, 6.893, 8.358], [4.42, 4.039, 6.806], [9.868, 6.897, 6.356], [5.7, 7.502, 11.936], [8.046, 0.252, 11.657], [9.535, 0.22, 5.677], [8.294, 2.97, 8.306], [1.104, 2.144, 12.423], [4.316, 9.303, 10.754], [8.001, 0.454, 6.21], [0.483, 0.132, 6.412], [3.167, 1.306, 6.232], [6.786, 10.088, 5.472], [8.024, 4.979, 6.622], [2.791, 5.357, 11.933], [7.758, 5.404, 10.832], [6.313, 4.616, 10.934], [7.524, 7.674, 7.487], [7.779, 2.079, 6.031], [0.487, 0.898, 7.858], [6.81, 8.712, 9.78], [2.287, 2.996, 14.715], [7.997, 10.326, 7.739], [5.934, 3.531, 7.013], [3.774, 6.914, 6.442], [7.883, 2.554, 9.815], [2.297, 2.328, 11.365], [3.721, 8.3, 13.602], [7.532, 3.424, 6.955], [4.074, 5.761, 12.909], [3.947, 5.738, 9.194], [5.308, 9.598, 6.082], [4.627, 8.132, 5.731], [0.841, 7.464, 6.834], [4.285, 0.281, 5.665], [7.852, 0.989, 10.223], [6.719, 9.879, 11.966], [1.714, 9.324, 11.922], [1.12, 2.101, 14.059], [4.343, 5.45, 5.978], [10.427, 6.561, 9.535], [4.86, 7.204, 13.32], [6.444, 3.232, 10.044], [10.526, 5.237, 10.47], [6.138, 4.068, 12.444], [2.838, 5.934, 10.385], [9.51, 10.0, 11.639], [1.712, 0.873, 5.6], [9.181, 4.727, 11.214], [8.114, 1.142, 12.99], [4.092, 2.388, 23.175], [6.837, 7.555, 19.797], [3.366, 4.106, 21.212], [9.292, 7.634, 25.129], [1.592, 7.655, 19.904], [10.589, 2.383, 24.758], [2.678, 7.636, 23.657], [5.341, 2.384, 24.759], [6.813, 9.384, 23.367], [6.788, 0.646, 19.899], [2.843, 9.328, 19.569], [9.341, 5.883, 23.172], [9.449, 9.369, 21.009], [9.292, 0.636, 25.129], [10.589, 5.883, 24.757], [10.59, 9.383, 24.758], [7.926, 0.634, 23.654], [1.27, 4.338, 19.437], [2.906, 7.636, 21.557], [4.135, 2.222, 20.892], [2.854, 0.626, 21.502], [9.341, 9.383, 23.172], [4.043, 7.637, 25.133], [7.419, 4.152, 19.538], [0.888, 1.108, 17.879], [4.043, 4.14, 25.133], [2.677, 4.137, 23.658], [4.234, 5.987, 20.991], [8.14, 9.437, 19.445], [1.233, 4.134, 25.18], [4.043, 0.637, 25.132], [9.293, 4.135, 25.13], [1.564, 5.886, 23.368], [1.057, 5.658, 20.866], [9.343, 2.384, 23.171], [6.486, 7.633, 25.177], [10.59, 0.525, 21.066], [6.814, 2.383, 23.369], [6.022, 5.549, 20.082], [5.34, 9.383, 24.758], [1.624, 0.529, 19.674], [8.115, 7.629, 21.501], [6.485, 0.634, 25.18], [8.849, 6.137, 15.726], [1.564, 2.384, 23.37], [1.564, 9.386, 23.369], [7.927, 4.134, 23.654], [5.347, 0.581, 21.3], [2.676, 0.635, 23.658], [9.554, 5.962, 21.066], [10.605, 7.764, 21.297], [7.926, 7.634, 23.654], [4.223, 9.35, 21.083], [7.086, 4.191, 17.665], [6.526, 0.481, 17.879], [4.092, 9.385, 23.174], [5.34, 5.883, 24.758], [6.813, 5.883, 23.367], [4.092, 5.887, 23.173], [9.689, 9.293, 16.296], [5.578, 9.312, 19.525], [1.235, 7.634, 25.181], [8.13, 0.64, 21.527], [0.284, 9.254, 19.249], [9.612, 2.347, 21.004], [8.432, 1.986, 19.358], [8.304, 4.134, 21.545], [1.235, 0.633, 25.182], [1.07, 2.578, 20.37], [6.485, 4.133, 25.18], [5.409, 7.653, 21.291], [0.877, 6.468, 18.42], [2.148, 4.147, 17.665], [1.258, 0.519, 14.592], [9.764, 4.189, 19.663], [3.363, 8.507, 16.588], [10.38, 6.274, 14.089], [6.442, 7.476, 17.72], [5.966, 2.676, 19.975], [4.52, 3.787, 14.322], [8.362, 1.23, 16.013], [9.483, 0.156, 14.559], [3.07, 3.709, 11.758], [10.402, 8.363, 13.374], [6.564, 2.313, 16.697], [8.114, 3.211, 13.616], [9.293, 0.303, 17.79], [4.569, 2.051, 15.933], [2.625, 2.229, 16.887], [9.782, 7.31, 17.22], [1.51, 5.767, 12.749], [8.467, 6.323, 19.322], [6.647, 3.764, 15.023], [3.3, 6.404, 19.278], [4.39, 5.18, 15.931], [5.935, 7.046, 14.482], [2.116, 8.857, 14.845], [3.333, 1.697, 19.106], [2.838, 6.242, 17.005], [5.243, 9.217, 17.388], [10.1, 2.46, 14.446], [6.642, 5.817, 16.108]]}, "notes_on_the_results": {"known_limit": "Where our DFT code holds a lanthanide's 4f shell in the core, it uses pslibrary's PAW files with an added f projector. That projector was set by agreement with VASP, so a repeat in VASP isn't wholly independent. "}, "run_times": ["melt and quench of 2 cells with the learned potential PET-MAD, 64 runs (174 atoms): 2,479 to 5,408 s each on 4 vCPUs (AMD EPYC, Intel Xeon).", "r²SCAN relaxation in our DFT code, 127 runs (174 atoms): 151 to 1,354 s each on 16 vCPUs (AMD EPYC, Intel Xeon).", "HSE06 single point in our DFT code, 4 runs (174 atoms): 646 to 1,273 s each on 16 vCPUs (AMD EPYC, Intel Xeon)."]}